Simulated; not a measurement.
{"formula": "Cs2TaI5Cl", "space_group": "I4mm", "property": "effective masses", "method": {"name": "r²SCAN+rVV10 without spin–orbit coupling or phonons, as the bare bands' conductivity masses, averaged over each edge's carriers at 300 K", "program": "The DFT code and BoltzTraP2 26.3.1", "known_error": "We have no test on magnets or on bands as narrow as its holes', whose masses depend strongly on the functional, and whose real carriers often hop as small polarons."}, "notes": ["A carrier's mass is the harmonic mean over directions.", "The distance to the next band is the least at one k-point, among the states within 0.1 eV of the edge.", "The masses are averaged over magnetic domains.", "Spin–orbit coupling on its heavy atoms can change the masses markedly.", "The moments are held in their order, which a real crystal may have lost at 300 K. Another order, even of nearly the same energy, can halve or double a heavy mass.", "The remaining notes are on the crystal's structure and ground state.", "Without a U, the gap in r²SCAN+rVV10 of a compound with moments on an open d shell can be several times too narrow.", "The magnetic orders were compared without spin–orbit coupling, which is strong on Ta, and can change which is lowest.", "r²SCAN+rVV10 can choose the wrong magnetic order, or give one to a crystal that really has none."], "caution": "Some of these results are doubtful; see the notes after them.", "structure": {"cell": {"a": 8.266, "c": 10.747}, "sites": [["Cs", "4b", 0, 0.5, 0], ["Ta", "2a", 0, 0, 0.2451], ["I", "2a", 0, 0, 0.5028], ["I", "8c", 0.2414, 0.2414, 0.25], ["Cl", "2a", 0, 0, 0.0265]], "relaxed_in": "r²SCAN+rVV10", "starting_structure": "a calculated one from the Alexandria database"}, "values": {"electron_mass_mₑ": 1.4, "electron_masses_by_direction_mₑ": {"in the ab plane": 1.8, "along c": 1.0}, "electron_density_of_states_mass_mₑ": 2.2, "effective_density_of_conduction_states_at_300_K_per_cm3": 7.9e+19, "distance_to_the_next_conduction_band_of_its_spin_eV": 0.06, "hole_mass_mₑ": 7.9, "hole_masses_by_direction_mₑ": {"in the ab plane": 5.9, "along c": 23}, "hole_density_of_states_mass_mₑ": 5.5, "effective_density_of_valence_states_at_300_K_per_cm3": 3.3e+20, "distance_to_the_next_valence_band_of_its_spin_eV": 1.08}, "ground_state": {"method": "r²SCAN+rVV10", "program": "dft", "energy_above_hull_meV_per_atom": 2, "magnetic_order": "antiferromagnetic"}, "notes_on_the_results": {"notes": ["The gap of these bands, 0.50 eV, is well under HSE06's, 1.30, so their edges may be other states than the real ones, or have other shapes.", "The magnetic cell is twice as large as the crystal's primitive cell. That folds the bands, so the next band can be the same one, brought from another wavevector."]}, "run_times": {"this_property": ["r²SCAN+rVV10 single point with band energies, 6 runs (18 atoms, 64 k-points, spin-polarised): from 28 s (bands at 18 k-points) to 3.8 min (bands at 178 k-points) on 16 vCPUs, summing to 12 min.", "BoltzTraP2, band interpolation and Boltzmann transport (18 atoms, 8 bands, 298 irreducible k-points): 5 s on 4 vCPUs (Intel Xeon).", "Together these used 3.3 vCPU-hours."]}}